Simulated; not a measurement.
{"formula": "WCo2Ir", "space_group": "Ama2", "property": "Mössbauer parameters", "of": {"nucleus": "193Ir"}, "method": {"name": "r²SCAN", "program": "dft", "known_error": "These runs use the DFT code's usual PAW data, as the ground state did."}, "notes": ["The hyperfine field rests on the calculated magnetic order, leaves out its orbital and dipolar parts, which can be as large, and isn't given as a value. It has hardly been tested at this nucleus, and may be several times off.", "Spin–orbit coupling is left out, which can move the gradients at and beside W and Ir. In our tests it moved some heavy elements' by next to nothing, and Bi's in Bi₂Se₃ by over half.", "The gradients are those of the magnetic state, whose order, uneven filling of the orbitals or slight distortion can give a site a gradient or an asymmetry that the structure's symmetry forbids.", "A range runs over a site's atoms, which the magnetic state makes differ.", "The remaining notes are on the crystal's structure and ground state.", "r²SCAN puts the magnetic metals Cr, Fe and Co too low in energy beside many of their compounds, so one that has been made can seem unstable, most of all where that element is among its competing phases.", "r²SCAN can give a metal moments that are too large, or that the real one lacks, and can choose the wrong order."], "caution": "The crystal's structure or ground state is in some doubt; see the notes after the results.", "values": {"sites": {"Ir": {"isomer_shift_mm_per_s": {"from": 1.4, "to": 1.42}, "quadrupole_splitting_mm_per_s": {"from": -1.69, "to": -1.45}, "Vzz_1e21_V_per_m2": {"from": -10.9, "to": -8.7}, "asymmetry": {"from": 0.21, "to": 0.71}, "Vzz_axis": "along a", "contact_hyperfine_field_T": null}}}, "structure": {"cell": {"a": 4.243, "b": 9.183, "c": 5.214}, "sites": [["W", "4b", 0.25, 0.1688, 0], ["Co", "4b", 0.25, 0.1636, 0.4871], ["Co", "4b", 0.25, 0.4188, 0.7442], ["Ir", "4b", 0.25, 0.4132, 0.2357]], "relaxed_in": "r²SCAN", "starting_structure": "a calculated one from the Open Quantum Materials Database"}, "ground_state": {"method": "r²SCAN", "program": "dft", "energy_above_hull_meV_per_atom": 85, "magnetic_order": "antiferromagnetic", "kind_of_order_is_decided_in_this_method": false}, "notes_on_the_results": {"notes": ["The parameters are for atoms at rest. Velocities are for the γ ray of 73 keV. The splitting has the sign of eQVzz, for the ground level's tabulated quadrupole moment Q of +751 mb (Stone, IAEA, INDC(NDS)-0833, 2021).", "At Ir the calculation gives a contact hyperfine field of size 20.5 T.", "By Löwdin's projections in the DFT code, Ir's d orbitals hold 7.91 electrons, and dxy + dx²−y² − (dxz + dyz)/2 − dz² is 0.00, with z along the axis of Vzz. These counts move charge from anions to cations, so they compare only between sites with like neighbours, and to about 0.03 electron. A positive imbalance makes Vzz more positive, but uneven p orbitals, which aren't counted, often outweigh it.", "The isomer shift is against Ir metal, from the density at the nucleus by a straight line that is fitted to the measured shifts of 7 sites. So few sites make the known error itself unsure, and five of them are complex ions, which we calculated in salts of our own choice.", "The remaining notes are on the crystal's structure and ground state.", "Another structure of this formula, one from OQMD in space group Cmcm, lies 35 meV per atom below the crystal.", "The magnetic order is undecided, since the lowest states are too close to rank with confidence.", "In its magnetic order, a distortion strains the crystal by up to 0.3%, which is averaged out in the structure that is given."]}, "run_times": {"this_property": ["r²SCAN single point with electric field gradients (16 atoms, 900 k-points, spin-polarised): 2.8 min on 16 vCPUs (Intel Xeon).", "r²SCAN single point with electric field gradients on a coarser k-mesh as a check (16 atoms, 448 k-points, spin-polarised): 2.4 min on 16 vCPUs (Intel Xeon).", "r²SCAN single point (16 atoms, 432 k-points, spin-polarised): 3.0 min on 16 vCPUs (Intel Xeon).", "Together these used 2.2 vCPU-hours."]}}